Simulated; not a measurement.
{"material": "Ta₅Sb₄ on Ge(110)", "family": "metallic compounds on silicon and germanium", "design": {"semiconductor": "Ge", "face": "(110)", "contact": "Ta5Sb4"}, "name": "Ta₅Sb₄ on Ge(110)", "semiconductor": "Ge", "semiconductor_face": "(110)", "contact": "Ta5Sb4", "contact_structure": "relaxed from COD 2008329", "contact_space_group": "I4/m", "spin": "none, so any magnetic order is left out", "terminating_element": null, "segregated_element": null, "method": "Periodic cells of alternating semiconductor and contact, each with two interfaces and its own orientation of the contact, which takes the strain. The learned potential PET-MAD chose each cell's endings and arrangement. Our DFT code then relaxed all but the semiconductor's middle in r²SCAN (PAW, 480 eV). A barrier joins r²SCAN's Fermi level to the bulk's HSE06 band edges through the electrostatic potential in that middle, with spin–orbit coupling in the valence edge. It and the interface energy are means of the cell's two interfaces. The interface energy is against the bulk semiconductor and the strained contact, whose strain energy is the learned potential's, at the chemical potentials given, which are in the middle of any range that is left free, and against the pure element for any added atoms. That with no reservoir has each cell at the potentials that favour it least, of those that the two crystals allow. A relaxation has settled once its forces are under 0.12 eV/Å and the next step promises under 0.03 eV, or once they are under 0.35 eV/Å and two steps have gained under 0.03 eV.", "check_against_measurements": {"summary": "This method failed its comparison with measurements on such contacts. Against published barriers of 12 compound contacts on Si and Ge, half of them sputtered nitrides and most with one reading, it was 0.30 eV off (root mean square). The difference between two contacts was 0.36 eV off, which is worse than the 0.26 eV of predicting none, and had the right sign in only 7 of 18 pairs that differ by 0.2 eV or more. Three of the nitrides, including the worst miss, had an amorphous layer at the interface, which the calculation lacks, but it fails without them too. SiGe and interface energies are unchecked. So these values are this method's, and aren't known to be a real contact's.", "properties": {}}, "known_limit": "In the comparison with measurements, six of the seven contacts on Ge whose electron barriers were calculated under 0.35 eV measure 0.49 to 0.60 eV. So a low calculated electron barrier on Ge, or a high one for holes, is probably not a real contact's.", "notes": ["with one cell, the barrier is that of the arrangement found, and another search could give a different one", "every interface is clean and at 0 K; the search lets the outer 3 to 4 Å of each crystal mix, which for a reactive metal can take up most or all of the contact, as that may be only 11 Å thick", "the search is short and can miss the lowest arrangement, and the barriers have no image lowering or band bending", "the k-mesh is shifted to leave out the zone's centre, so states at a band's very edge aren't sampled; a negative barrier means that the Fermi level lies in the band, and its size is rough", "VASP supplied the band edges' small steps from the k-mesh to the true extrema, and the spin–orbit shift"], "caution": "Some of these results are doubtful; see the notes after them.", "electron_barrier_eV": 0.6, "hole_barrier_eV": 0.05, "hse06_band_gap_eV": 0.65, "interface_energy_J_per_m2": 1.12, "interface_energy_with_no_reservoir_J_per_m2": 1.16, "values_are": "means over the cells", "cells_without_a_result": 0, "barrier_standard_error_eV": 0.15, "barrier_standard_error_is": "from the difference between a cell's two interfaces", "chemical_potentials_against_the_elements_eV": {"Ge": 0.0, "Ta": -0.19, "Sb": -0.23}, "cells": [{"contact_face": "(100)", "contact_strains_percent": [-2.6, -4.6], "area_angstrom2": 68.3, "formula": "Ge84Sb18Ta24", "electron_barrier_eV": 0.6, "hole_barrier_eV": 0.05, "interface_energy_J_per_m2": 1.12, "rough_electron_barriers_at_the_semiconductors_upper_and_lower_faces_from_the_field_in_its_middle_eV": [0.45, 0.74], "k_mesh": [4, 4, 1], "largest_force_eV_per_angstrom": 0.085, "relaxation_settled": true, "thickest_mixed_layer_angstrom": 0.0, "contact_atoms": 42, "contact_atoms_over_3.6_angstrom_from_the_semiconductors": 27, "structure_from_the_learned_potential": {"lattice_angstrom": [[4.013, 5.676, 0.0], [-8.027, 5.676, 0.0], [-2.264, 4.294, 40.952]], "species": ["Ta", "Ta", "Sb", "Sb", "Sb", "Sb", "Ta", "Ta", "Ta", "Ta", "Sb", "Sb", "Ge", "Ge", "Ge", "Ge", "Ge", "Ge", "Ge", "Ge", "Ge", "Ge", "Ge", "Ge", "Ge", "Ge", "Ge", "Ge", "Ge", "Ge", "Ge", "Ge", "Ge", "Ge", "Ge", "Ge", "Ge", "Ge", "Ge", "Ge", "Ge", "Ge", "Ge", "Ge", "Ge", "Ge", "Ge", "Ge", "Ge", "Ge", "Ge", "Ge", "Ge", "Ge", "Ge", "Ge", "Ge", "Ge", "Ge", "Ge", "Ge", "Ge", "Ge", "Ge", "Ge", "Ge", "Ge", "Ge", "Ge", "Ge", "Ge", "Ge", "Ge", "Ge", "Ge", "Ge", "Ge", "Ge", "Ge", "Ge", "Ge", "Ge", "Ge", "Ge", "Ge", "Ge", "Ge", "Ge", "Ge", "Ge", "Ge", "Ge", "Ge", "Ge", "Ge", "Ge", "Ta", "Ta", "Ta", "Ta", "Sb", "Sb", "Ta", "Ta", "Sb", "Sb", "Ta", "Ta", "Ta", "Ta", "Sb", "Sb", "Sb", "Sb", "Ta", "Ta", "Ta", "Ta", "Sb", "Sb", "Ta", "Ta", "Sb", "Sb", "Ta", "Ta"], "cartesian_positions_angstrom": [[-5.014, 8.38, -18.121], [-7.048, 5.557, -18.147], [-1.635, 5.997, -17.794], [-3.673, 3.14, -17.785], [0.507, 2.367, -16.93], [2.485, 5.179, -16.917], [-4.201, 5.668, -16.845], [-2.217, 8.499, -16.81], [-1.625, 3.814, -16.078], [0.413, 6.7, -16.004], [-6.409, 5.125, -15.364], [-4.43, 7.936, -15.245], [-3.086, 5.285, -14.32], [-1.623, 7.442, -14.286], [-1.805, 1.86, -14.254], [-0.376, 5.091, -14.146], [0.315, 0.729, -13.444], [-6.162, 8.303, -12.236], [-1.934, 8.669, -12.16], [-3.908, 4.368, -12.133], [-4.084, 9.96, -12.113], [-2.062, 2.761, -11.968], [-0.051, 4.164, -11.924], [-1.971, 7.189, -10.134], [-3.983, 5.762, -10.102], [-6.053, 7.097, -10.066], [-0.017, 5.686, -10.016], [-4.016, 11.262, -10.005], [2.014, 7.028, -9.99], [-3.997, 4.303, -8.079], [-1.982, 8.521, -8.05], [-6.03, 8.5, -8.036], [-2.019, 2.831, -8.029], [-0.015, 4.252, -8.021], [-4.012, 9.898, -7.991], [-2.007, 7.095, -6.02], [-6.02, 7.095, -6.02], [2.007, 7.095, -6.02], [-4.013, 5.676, -6.02], [-8.027, 5.676, -6.02], [0.0, 5.676, -6.02], [-4.013, 4.257, -4.013], [-4.013, 9.932, -4.013], [0.0, 4.257, -4.013], [-2.007, 8.514, -4.013], [-6.02, 8.514, -4.013], [-2.007, 2.838, -4.013], [-2.007, 7.095, -2.007], [-6.02, 7.095, -2.007], [2.007, 7.095, -2.007], [-4.013, 5.676, -2.007], [-8.027, 5.676, -2.007], [0.0, 5.676, -2.007], [-4.013, 4.257, 0.0], [-4.013, 9.932, 0.0], [0.0, 4.257, 0.0], [-2.007, 8.514, 0.0], [-6.02, 8.514, 0.0], [-2.007, 2.838, 0.0], [-2.007, 7.095, 2.007], [-6.02, 7.095, 2.007], [2.007, 7.095, 2.007], [-4.013, 5.676, 2.007], [-8.027, 5.676, 2.007], [0.0, 5.676, 2.007], [-4.013, 4.257, 4.013], [-4.013, 9.932, 4.013], [0.0, 4.257, 4.013], [-2.007, 8.514, 4.013], [-6.02, 8.514, 4.013], [-2.007, 2.838, 4.013], [-2.007, 7.095, 6.02], [-6.02, 7.095, 6.02], [2.007, 7.095, 6.02], [-4.013, 5.676, 6.02], [-8.027, 5.676, 6.02], [0.0, 5.676, 6.02], [-2.018, 8.561, 7.995], [0.0, 4.245, 8.018], [-2.003, 2.835, 8.0], [-3.996, 4.272, 8.038], [-4.033, 9.94, 8.058], [-6.019, 8.469, 8.11], [-0.043, 5.757, 9.944], [2.029, 7.057, 9.957], [-2.049, 7.197, 10.017], [-3.995, 5.639, 10.089], [-4.007, 11.283, 10.133], [-6.01, 7.043, 10.181], [-1.995, 2.708, 11.987], [-0.309, 4.574, 12.068], [-2.101, 8.579, 12.161], [-3.924, 4.267, 12.195], [-4.003, 10.385, 12.551], [-5.85, 7.43, 12.716], [-2.209, 5.893, 13.4], [-0.301, 1.47, 13.676], [1.727, 4.157, 13.713], [-5.788, 5.19, 14.097], [-3.72, 8.064, 14.161], [1.216, 6.646, 14.917], [-0.85, 3.888, 15.051], [-4.271, 10.568, 15.535], [-6.302, 7.709, 15.562], [-1.782, 8.797, 16.027], [-3.889, 5.968, 16.064], [-0.849, 1.726, 16.816], [1.187, 4.562, 16.829], [-4.2, 8.377, 17.502], [-6.247, 5.523, 17.513], [-0.89, 6.022, 17.816], [-2.902, 3.185, 17.829], [1.27, 2.363, 18.559], [3.278, 5.202, 18.575], [-3.411, 5.678, 18.876], [-1.415, 8.517, 18.871], [-0.802, 3.833, 19.591], [1.205, 6.668, 19.584], [-3.8, 8.073, 20.322], [-5.796, 5.236, 20.321], [-3.345, 3.497, 20.875], [-1.333, 6.344, 20.873], [-0.866, 1.748, 21.407], [1.144, 4.582, 21.401], [-3.841, 5.98, 22.178], [-1.851, 8.828, 22.171]]}, "structure_relaxed_in_r2scan": {"lattice_angstrom": [[4.013, 5.676, 0.0], [-8.027, 5.676, 0.0], [-2.346, 4.529, 40.954]], "species": ["Ta", "Ta", "Sb", "Sb", "Sb", "Sb", "Ta", "Ta", "Ta", "Ta", "Sb", "Sb", "Ge", "Ge", "Ge", "Ge", "Ge", "Ge", "Ge", "Ge", "Ge", "Ge", "Ge", "Ge", "Ge", "Ge", "Ge", "Ge", "Ge", "Ge", "Ge", "Ge", "Ge", "Ge", "Ge", "Ge", "Ge", "Ge", "Ge", "Ge", "Ge", "Ge", "Ge", "Ge", "Ge", "Ge", "Ge", "Ge", "Ge", "Ge", "Ge", "Ge", "Ge", "Ge", "Ge", "Ge", "Ge", "Ge", "Ge", "Ge", "Ge", "Ge", "Ge", "Ge", "Ge", "Ge", "Ge", "Ge", "Ge", "Ge", "Ge", "Ge", "Ge", "Ge", "Ge", "Ge", "Ge", "Ge", "Ge", "Ge", "Ge", "Ge", "Ge", "Ge", "Ge", "Ge", "Ge", "Ge", "Ge", "Ge", "Ge", "Ge", "Ge", "Ge", "Ge", "Ge", "Ta", "Ta", "Ta", "Ta", "Sb", "Sb", "Ta", "Ta", "Sb", "Sb", "Ta", "Ta", "Ta", "Ta", "Sb", "Sb", "Sb", "Sb", "Ta", "Ta", "Ta", "Ta", "Sb", "Sb", "Ta", "Ta", "Sb", "Sb", "Ta", "Ta"], "cartesian_positions_angstrom": [[-4.925, 8.278, -18.114], [-6.967, 5.474, -18.154], [-1.621, 5.959, -17.791], [-3.672, 3.105, -17.846], [0.561, 2.321, -16.952], [2.523, 5.102, -16.945], [-4.21, 5.632, -16.868], [-2.212, 8.485, -16.822], [-1.615, 3.749, -16.124], [0.457, 6.672, -16.034], [-6.376, 5.075, -15.311], [-4.26, 7.749, -15.007], [-3.14, 5.165, -14.34], [-1.537, 7.51, -14.294], [-1.855, 1.887, -14.244], [-0.482, 5.121, -14.141], [0.29, 0.719, -13.472], [-6.211, 8.335, -12.165], [-1.948, 8.643, -12.121], [-3.942, 4.367, -12.087], [-4.096, 9.934, -12.094], [-2.086, 2.768, -11.944], [-0.102, 4.195, -11.916], [-1.973, 7.182, -10.096], [-3.99, 5.774, -10.075], [-6.067, 7.09, -10.031], [-0.02, 5.686, -9.993], [-4.021, 11.256, -9.986], [2.014, 7.024, -9.975], [-3.998, 4.299, -8.069], [-1.985, 8.529, -8.037], [-6.041, 8.507, -8.025], [-2.022, 2.828, -8.024], [-0.022, 4.251, -8.013], [-4.015, 9.899, -7.983], [-2.007, 7.095, -6.02], [-6.02, 7.095, -6.02], [2.007, 7.095, -6.02], [-4.013, 5.676, -6.02], [-8.027, 5.676, -6.02], [0.0, 5.676, -6.02], [-4.013, 4.257, -4.013], [-4.013, 9.932, -4.013], [0.0, 4.257, -4.013], [-2.007, 8.514, -4.013], [-6.02, 8.514, -4.013], [-2.007, 2.838, -4.013], [-2.007, 7.095, -2.007], [-6.02, 7.095, -2.007], [2.007, 7.095, -2.007], [-4.013, 5.676, -2.007], [-8.027, 5.676, -2.007], [0.0, 5.676, -2.007], [-4.013, 4.257, 0.0], [-4.013, 9.932, 0.0], [0.0, 4.257, 0.0], [-2.007, 8.514, 0.0], [-6.02, 8.514, 0.0], [-2.007, 2.838, 0.0], [-2.007, 7.095, 2.007], [-6.02, 7.095, 2.007], [2.007, 7.095, 2.007], [-4.013, 5.676, 2.007], [-8.027, 5.676, 2.007], [0.0, 5.676, 2.007], [-4.013, 4.257, 4.013], [-4.013, 9.932, 4.013], [0.0, 4.257, 4.013], [-2.007, 8.514, 4.013], [-6.02, 8.514, 4.013], [-2.007, 2.838, 4.013], [-2.007, 7.095, 6.02], [-6.02, 7.095, 6.02], [2.007, 7.095, 6.02], [-4.013, 5.676, 6.02], [-8.027, 5.676, 6.02], [0.0, 5.676, 6.02], [-1.983, 8.511, 8.032], [-0.011, 4.211, 7.994], [-2.013, 2.806, 7.995], [-3.983, 4.253, 8.021], [-3.998, 9.904, 8.036], [-6.009, 8.482, 8.077], [-0.044, 5.643, 9.977], [2.009, 6.979, 9.918], [-2.022, 7.172, 10.11], [-3.983, 5.641, 10.044], [-3.976, 11.275, 10.068], [-5.991, 7.046, 10.111], [-2.065, 2.586, 11.961], [-0.015, 4.068, 11.937], [-2.136, 8.666, 12.216], [-3.918, 4.248, 12.103], [-3.992, 10.569, 12.514], [-5.817, 7.592, 12.558], [-2.71, 5.891, 13.564], [-0.279, 1.681, 13.662], [1.746, 4.34, 13.74], [-5.799, 5.398, 14.117], [-3.83, 8.289, 14.173], [1.173, 6.841, 14.892], [-0.895, 4.126, 14.957], [-4.279, 10.761, 15.533], [-6.306, 7.867, 15.54], [-1.795, 8.972, 16.017], [-3.898, 6.14, 16.106], [-0.864, 1.927, 16.756], [1.147, 4.722, 16.779], [-4.233, 8.572, 17.485], [-6.29, 5.698, 17.504], [-0.891, 6.19, 17.849], [-2.917, 3.338, 17.852], [1.227, 2.549, 18.546], [3.22, 5.406, 18.545], [-3.44, 5.85, 18.874], [-1.458, 8.7, 18.854], [-0.839, 4.011, 19.632], [1.167, 6.843, 19.638], [-3.843, 8.252, 20.299], [-5.841, 5.42, 20.299], [-3.38, 3.664, 20.898], [-1.36, 6.514, 20.902], [-0.859, 1.892, 21.399], [1.161, 4.715, 21.385], [-3.903, 6.175, 22.196], [-1.936, 9.041, 22.148]]}}], "notes_on_the_results": {"notes": ["at hole barriers under 0.02 eV the Fermi level is inside r²SCAN's own valence band, whose holes may hold the barrier up"]}, "run_times": ["structure search with the learned potential PET-MAD (126 atoms): 519 s on 16 vCPUs (AMD EPYC).", "r²SCAN relaxation in our DFT code (126 atoms): 619 s on 16 vCPUs (Intel Xeon).", "r²SCAN single point in our DFT code (126 atoms): 1,717 s on 16 vCPUs (Intel Xeon)."]}